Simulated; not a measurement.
{"formula": "Mg2Au3Zn", "space_group": "P4/mmm", "property": "surface energy and work function", "of": {"face": "(0 0 1)", "termination": "half a plane of Zn, with Au at 1.51 Å beneath it as cut"}, "method": {"name": "r²SCAN on a slab", "program": "dft", "known_error": "In our r²SCAN tests, work functions were 0.2 eV too low on average and up to 0.7 (37 faces of 16 crystals), and five elements' mean surface energies within 21% of measurement; compounds' are untested."}, "notes": ["The surface stress is rough: in our test on one face of a metal, it went from 0.8 to 1.9 N/m with the mesh and the thickness.", "The cut leaves half of one plane on each side, and a face that ends in a whole plane can have very different values.", "The cut breaks 38.2 Au–Zn (2.74 Å), 9.6 Au–Au (3.02 Å) and 9.6 Mg–Zn (3.17 Å) bonds per nm², for the two new faces together.", "The slab is bare and stoichiometric. A learned potential (PET-OMat) chose its cut and starting positions, from which r²SCAN relaxed it. A reconstruction may have been missed, and no other thickness was tried.", "The values leave out spin–orbit coupling."], "values": {"surface_energy_J_per_m2": 1.14, "work_function_eV": 4.16, "tensile_surface_stress_averaged_over_directions_N_per_m": 0.4, "outer_atoms_move_out_from_slab_middle_A": {"Zn": -0.34}}, "structure": {"cell": {"a": 3.234, "c": 9.658}, "sites": [["Mg", "2g", 0, 0, 0.1722], ["Au", "1c", 0.5, 0.5, 0], ["Au", "2h", 0.5, 0.5, 0.3436], ["Zn", "1b", 0, 0, 0.5]], "relaxed_in": "r²SCAN", "starting_structure": "a calculated one from the Alexandria database", "slab": {"atoms": 24, "thickness_A": 19.3, "surface_cell": {"a": 4.57, "b": 4.57, "gamma": 90.0}}}, "ground_state": {"method": "r²SCAN", "program": "dft", "energy_above_hull_meV_per_atom": 3, "magnetic_order": "none"}, "notes_on_the_results": {"notes": ["Another cut of this face gives 1.14 J/m², as the mean of its two sides."]}, "run_times": {"this_property": ["The learned potential PET-OMat, first guess at the structure, which DFT may not use (6 atoms): 8 s on 4 vCPUs (AMD EPYC).", "The learned potential PET-OMat, screening and relaxations of candidate slabs, 3 runs (at most 112 atoms): from 25 s (1 face) to 4.5 min (14 faces) on 16 vCPUs (AMD EPYC), summing to 5.8 min.", "r²SCAN relaxation in a fixed cell, 6 runs (cell with vacuum): from 10 s (24 atoms, 64 k-points, 4 steps) to 1.7 min (60 atoms, 24 k-points, 6 steps) on 16 vCPUs, summing to 6.2 min.", "r²SCAN single point, 7 runs: from 21 s (12 atoms, 1,008 k-points) to 3.0 min (60 atoms, 54 k-points, cell with vacuum) on 16 vCPUs (Intel Xeon), summing to 8.7 min.", "r²SCAN single point, 4 runs: from 27 s (6 atoms, 2,023 k-points) to 85 s (6 atoms, 2,088 k-points) on 4 vCPUs (Intel Xeon), summing to 3.7 min.", "Together these used 5.8 vCPU-hours.", "These runs were for 6 cuts of its faces together."]}}